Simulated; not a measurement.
{"formula": "SrCu2Zn10", "space_group": "Fmmm", "property": "relaxed structure and formation energy", "method": {"name": "r²SCAN", "program": "dft", "known_error": "On alloys and other crystals with few anions or none in our tests, it missed measured formation enthalpies by 0.05 eV per atom and volumes by 1.5% on average. Its competing phases and elements may have used any of our builds. Put on one zero, their energies agreed within 0.13 meV per atom in nine of ten, but about one magnetic run in fifty ended in another state."}, "notes": ["A learned potential took the relaxation's first steps, and DFT finished it. No distortion of lower symmetry was looked for, except any that an order of spins or orbitals brings, so the crystal may be unstable against one.", "The hull is built from a list of measured and predicted phases of these elements, in the same method. Most of those were relaxed by a learned potential and then loosely by DFT, which in a few left the potential's cell as it was.", "In our tests the cohesive energies of 22 transition metals missed by 0.4 eV per atom on average, and a compound carries its elements' errors in proportion.", "The states at the Fermi level are averaged over about 0.1 eV.", "A label such as Zn1 counts that element's sites, in the structure's order.", "The formation energy is relative to fcc Sr (ferromagnetic in r²SCAN, unlike the real metal; the moments lower that metal by about 8 meV per Sr atom), fcc Cu and hcp Zn.", "Our list of phases has no other structure of this formula, so none was compared."], "structure": {"cell": {"a": 4.97, "b": 12.638, "c": 12.73}, "sites": [["Sr", "4a", 0, 0, 0], ["Cu", "8d", 0.25, 0, 0.25], ["Zn", "8e", 0.25, 0.25, 0], ["Zn", "16m", 0, 0.1119, 0.3818], ["Zn", "16m", 0, 0.1739, 0.1805]], "relaxed_in": "r²SCAN", "before_relaxation": {"source": "a calculated one from the Alexandria database", "space_group": "Fmmm", "cell": {"a": 5.01, "b": 12.873, "c": 12.997}, "sites": [["Sr", "4a", 0, 0, 0], ["Cu", "8d", 0.25, 0, 0.25], ["Zn", "8e", 0.25, 0.25, 0], ["Zn", "16m", 0, 0.1103, 0.3833], ["Zn", "16m", 0, 0.1722, 0.1809]]}}, "values": {"formation_energy_eV_per_atom": -0.14, "energy_above_hull_meV_per_atom": 71, "cohesive_energy_eV_per_atom": 2.01, "band_gap_eV": 0.0, "states_at_fermi_level_per_eV_per_atom": 0.37, "unenhanced_sommerfeld_coefficient_mJ_per_K2_per_mol_of_atoms": 0.88, "density_g_per_cm3": 7.21, "volume_Å3_per_atom": 15.38, "magnetic_order": "none", "dimensions_of_bonding": 3, "is_polar": false, "nearest_neighbours_Å": {"Cu–Cu": 2.48, "Zn–Zn": 2.48, "Cu–Zn": 2.52, "Sr–Zn": 3.18}, "neighbours": {"Sr": "16 Zn (4 at 3.18, 8 at 3.23 and 4 at 3.40 Å) and 4 Cu at 3.42 Å", "Cu": "2 Cu at 2.48 Å, 8 Zn (4 at 2.52 and 4 at 2.68 Å) and 2 Sr at 3.42 Å [icosahedron]", "Zn1": "10 Zn (2 at 2.48, 4 at 2.62 and 4 at 2.78 Å) and 2 Sr at 3.40 Å [icosahedron]", "Zn2": "2 Cu at 2.52 Å, 8 Zn at 2.62 to 3.01 Å and 2 Sr at 3.23 Å [distorted icosahedron]", "Zn3": "11 Zn at 2.61 to 3.14 Å, 2 Cu at 2.68 Å and 1 Sr at 3.18 Å"}, "lowest_mixture_of_other_formulas": [{"formula": "SrCu2Zn9", "space_group": "I4_1/amd", "share_of_atoms": 0.79, "formation_energy_eV_per_atom": -0.216, "structure_is_from": "Alexandria"}, {"formula": "Sr4Zn51", "space_group": "R-3", "share_of_atoms": 0.152, "formation_energy_eV_per_atom": -0.219, "structure_is_from": "the Materials Project"}, {"formula": "Cu5Zn8", "space_group": "I-43m", "share_of_atoms": 0.058, "formation_energy_eV_per_atom": -0.126, "structure_is_from": "the Materials Project"}], "energy_above_that_mixture_meV_per_atom": 71}, "notes_on_the_results": {"notes": ["No lower state came from starting with parallel spins."]}, "run_times": {"relaxation_and_ground_state": ["The learned potential PET-MAD, first guess at the structure, which DFT may not use (13 atoms): 13 s on 4 vCPUs (Intel Xeon).", "r²SCAN single point, 4 runs (13 atoms): from 9 s (45 k-points, spin-polarised) to 15 s (160 k-points, spin-polarised, light settings) on 4 vCPUs (AMD EPYC), summing to 47 s.", "r²SCAN single point (13 atoms, 500 k-points): 22 s on 16 vCPUs (Intel Xeon).", "r²SCAN relaxation, 2 runs (13 atoms): 11 s (180 k-points, 5 steps) and 17 s (500 k-points, 4 steps) on 16 vCPUs.", "r²SCAN single point with band energies (13 atoms, 256 k-points, bands at 224 k-points): 17 s on 16 vCPUs (AMD EPYC).", "Together these used 22 vCPU-minutes."]}}